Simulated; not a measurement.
{"formula": "Sr2W3O10", "space_group": "C2/m", "property": "orbital make-up of the electronic states", "method": {"name": "r²SCAN+U (U = 3 eV on W), with Löwdin's projections of the states", "program": "our DFT code", "known_error": "In our tests on eleven compounds of Cr to Ni, VASP's U, which acts on other orbitals than our DFT code's, gave the d states 1 to 9 points more of the valence edge, in one made the lowest empty state another band's, and moved the d states' centre up by up to 0.4 eV and the anion's p down by up to 0.6 in the five where those were compared, while another choice of orbitals often changes a share by 10 to 60% of itself."}, "notes": ["Our DFT code projects the states on free atoms' orbitals, made orthogonal by Löwdin's method, and our own script averages over energy, so counts and shares are approximate.", "A shell's centre is the mean energy of the middle 80% of its filled states, over all its element's atoms, and its marks are the means around their 10% and 90% points. Its count includes its share of the bonds, so a formally empty shell has one too.", "What a shell has below the lowest energy that is counted, as in the 2s bands of N, O and F, is left out, so its count can be short.", "Energies are from the valence-band top, and states are counted down to −12 eV. A shell may have gaps between its marks, so its centre is a mean and needn't be a level. Weight in a distant band can pull a mark far out, and the centre too.", "The U lowers the filled states of the shell that it acts on and raises the empty ones, so these figures depend on its size.", "The shares of the highest filled and the lowest empty state are means over any states that are degenerate with them. Those within 0.3 eV can differ, since a flatter band nearby can outweigh that state.", "The rest of the states lies in shells that aren't named, such as most elements' outer s, or in no orbital, as between the atoms. Most metals' empty p shells aren't projected on, so their neighbours' counts and shares take in part of that weight.", "The empty d shell of Sr is projected on for the shares, and not for the counts.", "The d shell of Sr is wide enough to take in part of the neighbours' states, so its weight in the filled states can be too high.", "These states are calculated without spin–orbit coupling, which would split W 5d.", "The remaining notes are on the crystal's structure and ground state.", "The gap in r²SCAN+U may be too narrow, but a U on Mo or W can also open a gap in a crystal that is really a metal.", "The magnetic orders were compared without spin–orbit coupling, which is strong on W, and can change which is lowest.", "r²SCAN+U can choose the wrong magnetic order, or give one to a crystal that really has none.", "A U can give moments to a compound with one d electron that really has none, as it does the metal SrVO₃, and VO₂, whose ions really pair."], "caution": "The crystal's structure or ground state is in some doubt; see the notes after the results.", "structure": {"cell": {"a": 18.384, "b": 5.982, "c": 7.669, "beta": 113.24}, "sites": [["Sr", "4i", 0.1024, 0, 0.7175], ["Sr", "4i", 0.2042, 0, 0.3281], ["W", "4g", 0, 0.2495, 0], ["W", "4i", 0.3123, 0, 0.9637], ["W", "4i", 0.4154, 0, 0.5145], ["O", "4e", 0.25, 0.25, 0], ["O", "4h", 0, 0.2881, 0.5], ["O", "4i", 0.0194, 0, 0.1817], ["O", "4i", 0.2682, 0, 0.7126], ["O", "4i", 0.3715, 0, 0.2455], ["O", "4i", 0.4736, 0, 0.7961], ["O", "8j", 0.1071, 0.2598, 0.0299], ["O", "8j", 0.1453, 0.2656, 0.4829]], "relaxed_in": "r²SCAN+U (U = 3 eV on W)", "starting_structure": "a calculated one from the Alexandria database"}, "values": {"filled_shells": {"W 5d": {"electrons_per_atom": 3.2, "centre_eV": -5.78, "lower_mark_eV": -7.8, "upper_mark_eV": -1.6}, "O 2p": {"electrons_per_atom": 5.0, "centre_eV": -4.61, "lower_mark_eV": -7.2, "upper_mark_eV": -2.7}}, "shares_within_0.3_eV_of_the_valence_band_top_percent": {"W 5d": 60, "O 2p": 37, "Sr 4d": 1, "the rest": 2}, "shares_within_0.3_eV_of_the_conduction_band_bottom_percent": {"W 5d": 74, "O 2p": 21, "Sr 4d": 2, "the rest": 3}, "shares_of_the_highest_filled_state_percent": {"W 5d": 58, "O 2p": 38, "Sr 4d": 1, "the rest": 2}, "shares_of_the_lowest_empty_state_percent": {"W 5d": 74, "O 2p": 19, "Sr 4d": 5, "the rest": 1}}, "ground_state": {"method": "r²SCAN+U", "program": "our DFT code", "energy_above_hull_meV_per_atom": 86, "magnetic_order": "antiferromagnetic"}, "notes_on_the_results": {"notes": ["The remaining notes are on the crystal's structure and ground state.", "The electrons with a U may settle in several states, and this is the lowest that a search found in this cell.", "A U works against bonds between atoms of Mo or W, and favours moments in their place. In this crystal, atoms of Mo or W have moments, and their polyhedra share edges or faces. Not all such neighbours really bond. But if these do, their moments, their couplings and the gap may be false, and a form with shorter bonds may be more stable. An oxide may also seem much more stable than it is: of 36 with such moments, the U lowered the energy above the hull in 28, and by over 100 meV per atom in 11."]}, "run_times": {"this_property": ["Our DFT code, r²SCAN+U single point with density of states, 2 runs (30 atoms, 60 k-points, 560-point k-mesh for the density of states, spin-polarised): 9.6 to 12 min each on 16 vCPUs (AMD EPYC).", "Of these, the runs added for the analysis of the shells (methods run: r²SCAN+U) used 2.6 vCPU-hours.", "Of these, the runs added for the analysis of the band edges (methods run: r²SCAN+U) used 3.1 vCPU-hours.", "A calculation may also rest on runs that weren't added for it."]}}